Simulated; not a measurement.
{"series": "recombinative desorption, as the reaction changes (crystal: 4H-SiC; face: (0001) with bilayer steps; cover of the other sites: H; site: an atom of a step's edge and a top atom bonded to it)", "what_changes": "the reaction", "about": "These values are gathered from the members' own records, and the series may have further members that aren't given here. A pair of members is compared in the methods that have both. The methods disagree on it if two put it in opposite orders, each by more than any stated margin, and it's otherwise too close to tell if one is within that margin. Signs are counted likewise. A percentage is null where the mean size is within the margin. Agreement between methods doesn't show that they're right.", "quantities": [{"quantity": "the barrier from the lowest earlier minimum on the surface to the saddle, in eV", "methods_and_checks": [{"for": ["Br* + H* → HBr(g), at an atom of a step's edge and a top atom bonded to it (C–Br and Si–H)", "Cl* + H* → HCl(g), at an atom of a step's edge and a top atom bonded to it (C–Cl and Si–H)"], "about": "Plane-wave PAW DFT on slabs in the DFT code, with no zero-point terms. A learned potential proposed the structures, r²SCAN+rVV10 converged them, and any other method is a single point on those. This sort of step missed our check against measurements. Against 6 measured barriers to the desorption of H₂ from Si, Ge and diamond, and of HCl and HBr from Ge, with zero-point terms added and the lowest of our mechanisms for each, r²SCAN+rVV10 was off by 0.33 eV on average (15% of their mean size), and too high in 4. On the same structures the error was 0.34 eV (15%) in HSE06-D3(BJ), 0.43 eV (19%) in rev-vdW-DF2, 0.49 eV (21%) in RPBE. Of 8 differences over 0.3 eV between those cases, r²SCAN+rVV10 had the right sign in 8, and was off by 0.63 eV (39%) on average. Most of the references rest on desorption peaks with an assumed prefactor, and are uncertain by about 15%. The largest misses, on diamond, are each for one mechanism. RPBE has no dispersion term, so can put a state that dispersion binds, as it does a large adsorbed molecule, far too high. The methods' agreement is therefore also counted without it. A value “on a cluster” is a hybrid's on the slab, corrected to the named method on a cluster that is cut from it, and so isn't independent of that hybrid's."}, {"for": ["CH₃* + H* → CH₄(g), at an atom of a step's edge and a top atom bonded to it (C–CH₃ and Si–H)", "F* + H* → HF(g), at an atom of a step's edge and a top atom bonded to it (C–F and Si–H)", "H* + H* → H₂(g), at an atom of a step's edge and a top atom bonded to it (C–H and Si–H)"], "about": "Plane-wave PAW DFT on slabs in the DFT code, with no zero-point terms. A learned potential proposed the structures, r²SCAN+rVV10 converged them, and any other method is a single point on those. This sort of step missed our check against measurements. Against 6 measured barriers to the desorption of H₂ from Si, Ge and diamond, and of HCl and HBr from Ge, with zero-point terms added and the lowest of our mechanisms for each, r²SCAN+rVV10 was off by 0.33 eV on average (15% of their mean size), and too high in 4. On the same structures the error was 0.34 eV (15%) in HSE06-D3(BJ), 0.43 eV (19%) in rev-vdW-DF2, 0.49 eV (21%) in RPBE. Of 8 differences over 0.3 eV between those cases, r²SCAN+rVV10 had the right sign in 8, and was off by 0.63 eV (39%) on average. Most of the references rest on desorption peaks with an assumed prefactor, and are uncertain by about 15%. The largest misses, on diamond, are each for one mechanism. RPBE has no dispersion term, so can put a state that dispersion binds, as it does a large adsorbed molecule, far too high. The methods' agreement is therefore also counted without it."}], "members": [{"member": "Br* + H* → HBr(g), at an atom of a step's edge and a top atom bonded to it (C–Br and Si–H)", "note": "Its own record lists a doubt. The program warned of one of its states in rev-vdW-DF2 and RPBE.", "r²SCAN+rVV10": 2.22, "HSE06-D3(BJ)": 2.44, "rev-vdW-DF2": 2.2, "RPBE": 1.93}, {"member": "CH₃* + H* → CH₄(g), at an atom of a step's edge and a top atom bonded to it (C–CH₃ and Si–H)", "note": "No path was found."}, {"member": "Cl* + H* → HCl(g), at an atom of a step's edge and a top atom bonded to it (C–Cl and Si–H)", "note": "Only a part of the step has a saddle."}, {"member": "F* + H* → HF(g), at an atom of a step's edge and a top atom bonded to it (C–F and Si–H)", "r²SCAN+rVV10": 3.23, "HSE06-D3(BJ)": 3.4, "rev-vdW-DF2": 2.99, "RPBE": 2.98, "ωB97M-V": 3.58}, {"member": "H* + H* → H₂(g), at an atom of a step's edge and a top atom bonded to it (C–H and Si–H)", "r²SCAN+rVV10": 3.43, "HSE06-D3(BJ)": 3.46, "rev-vdW-DF2": 3.33, "RPBE": 3.31, "ωB97M-V": 3.65}], "agreement": {"margin": 0.03, "all methods but RPBE": {"on_each_member's_sign": {"agree": 3, "disagree": 0}, "on_each_pair's_order": {"agree": 3, "disagree": 0}}, "all methods": {"on_each_member's_sign": {"agree": 3, "disagree": 0}, "on_each_pair's_order": {"agree": 3, "disagree": 0}}, "HSE06-D3(BJ) against r²SCAN+rVV10": {"on_each_member's_sign": {"agree": 3, "disagree": 0}, "on_each_pair's_order": {"agree": 3, "disagree": 0}, "mean_difference": 0.14, "mean_absolute_difference_as_percent_of_the_mean_size": 4.7, "mean_absolute_difference_in_changes_between_members_as_percent_of_their_mean_size": 15.7}, "rev-vdW-DF2 against r²SCAN+rVV10": {"on_each_member's_sign": {"agree": 3, "disagree": 0}, "on_each_pair's_order": {"agree": 3, "disagree": 0}, "mean_difference": -0.12, "mean_absolute_difference_as_percent_of_the_mean_size": 4.1, "mean_absolute_difference_in_changes_between_members_as_percent_of_their_mean_size": 18.2}, "ωB97M-V against r²SCAN+rVV10": {"on_each_member's_sign": {"agree": 2, "disagree": 0}, "on_each_pair's_order": {"agree": 1, "disagree": 0}, "mean_difference": 0.285, "mean_absolute_difference_as_percent_of_the_mean_size": 8.6, "mean_absolute_difference_in_changes_between_members_as_percent_of_their_mean_size": 65.0}, "RPBE against r²SCAN+rVV10": {"on_each_member's_sign": {"agree": 3, "disagree": 0}, "on_each_pair's_order": {"agree": 3, "disagree": 0}, "mean_difference": -0.22, "mean_absolute_difference_as_percent_of_the_mean_size": 7.4, "mean_absolute_difference_in_changes_between_members_as_percent_of_their_mean_size": 14.0}}}, {"quantity": "the largest rise on the whole way from the reactants to the products, any desorption included, in eV", "methods_and_checks": [{"for": ["Br* + H* → HBr(g), at an atom of a step's edge and a top atom bonded to it (C–Br and Si–H)", "Cl* + H* → HCl(g), at an atom of a step's edge and a top atom bonded to it (C–Cl and Si–H)"], "about": "Plane-wave PAW DFT on slabs in the DFT code, with no zero-point terms. A learned potential proposed the structures, r²SCAN+rVV10 converged them, and any other method is a single point on those. This sort of step missed our check against measurements. Against 6 measured barriers to the desorption of H₂ from Si, Ge and diamond, and of HCl and HBr from Ge, with zero-point terms added and the lowest of our mechanisms for each, r²SCAN+rVV10 was off by 0.33 eV on average (15% of their mean size), and too high in 4. On the same structures the error was 0.34 eV (15%) in HSE06-D3(BJ), 0.43 eV (19%) in rev-vdW-DF2, 0.49 eV (21%) in RPBE. Of 8 differences over 0.3 eV between those cases, r²SCAN+rVV10 had the right sign in 8, and was off by 0.63 eV (39%) on average. Most of the references rest on desorption peaks with an assumed prefactor, and are uncertain by about 15%. The largest misses, on diamond, are each for one mechanism. RPBE has no dispersion term, so can put a state that dispersion binds, as it does a large adsorbed molecule, far too high. The methods' agreement is therefore also counted without it. A value “on a cluster” is a hybrid's on the slab, corrected to the named method on a cluster that is cut from it, and so isn't independent of that hybrid's."}, {"for": ["CH₃* + H* → CH₄(g), at an atom of a step's edge and a top atom bonded to it (C–CH₃ and Si–H)", "F* + H* → HF(g), at an atom of a step's edge and a top atom bonded to it (C–F and Si–H)", "H* + H* → H₂(g), at an atom of a step's edge and a top atom bonded to it (C–H and Si–H)"], "about": "Plane-wave PAW DFT on slabs in the DFT code, with no zero-point terms. A learned potential proposed the structures, r²SCAN+rVV10 converged them, and any other method is a single point on those. This sort of step missed our check against measurements. Against 6 measured barriers to the desorption of H₂ from Si, Ge and diamond, and of HCl and HBr from Ge, with zero-point terms added and the lowest of our mechanisms for each, r²SCAN+rVV10 was off by 0.33 eV on average (15% of their mean size), and too high in 4. On the same structures the error was 0.34 eV (15%) in HSE06-D3(BJ), 0.43 eV (19%) in rev-vdW-DF2, 0.49 eV (21%) in RPBE. Of 8 differences over 0.3 eV between those cases, r²SCAN+rVV10 had the right sign in 8, and was off by 0.63 eV (39%) on average. Most of the references rest on desorption peaks with an assumed prefactor, and are uncertain by about 15%. The largest misses, on diamond, are each for one mechanism. RPBE has no dispersion term, so can put a state that dispersion binds, as it does a large adsorbed molecule, far too high. The methods' agreement is therefore also counted without it."}], "members": [{"member": "Br* + H* → HBr(g), at an atom of a step's edge and a top atom bonded to it (C–Br and Si–H)", "note": "Its own record lists a doubt. The program warned of one of its states in rev-vdW-DF2 and RPBE.", "r²SCAN+rVV10": 2.22, "HSE06-D3(BJ)": 2.44, "rev-vdW-DF2": 2.2, "RPBE": 1.93}, {"member": "CH₃* + H* → CH₄(g), at an atom of a step's edge and a top atom bonded to it (C–CH₃ and Si–H)", "note": "No path was found."}, {"member": "Cl* + H* → HCl(g), at an atom of a step's edge and a top atom bonded to it (C–Cl and Si–H)", "note": "Its own record lists a doubt.", "r²SCAN+rVV10": 4.07, "HSE06-D3(BJ)": 4.12, "rev-vdW-DF2": 3.83, "RPBE": 3.37, "ωB97M-V on a cluster": 4.13}, {"member": "F* + H* → HF(g), at an atom of a step's edge and a top atom bonded to it (C–F and Si–H)", "r²SCAN+rVV10": 3.23, "HSE06-D3(BJ)": 3.4, "rev-vdW-DF2": 2.99, "RPBE": 2.98, "ωB97M-V": 3.58}, {"member": "H* + H* → H₂(g), at an atom of a step's edge and a top atom bonded to it (C–H and Si–H)", "r²SCAN+rVV10": 3.43, "HSE06-D3(BJ)": 3.46, "rev-vdW-DF2": 3.33, "RPBE": 3.31, "ωB97M-V": 3.65}], "agreement": {"margin": 0.03, "all methods but RPBE and ωB97M-V on a cluster": {"on_each_member's_sign": {"agree": 4, "disagree": 0}, "on_each_pair's_order": {"agree": 6, "disagree": 0}}, "all methods": {"on_each_member's_sign": {"agree": 4, "disagree": 0}, "on_each_pair's_order": {"agree": 6, "disagree": 0}}, "HSE06-D3(BJ) against r²SCAN+rVV10": {"on_each_member's_sign": {"agree": 4, "disagree": 0}, "on_each_pair's_order": {"agree": 6, "disagree": 0}, "mean_difference": 0.117, "mean_absolute_difference_as_percent_of_the_mean_size": 3.6, "mean_absolute_difference_in_changes_between_members_as_percent_of_their_mean_size": 12.0}, "rev-vdW-DF2 against r²SCAN+rVV10": {"on_each_member's_sign": {"agree": 4, "disagree": 0}, "on_each_pair's_order": {"agree": 6, "disagree": 0}, "mean_difference": -0.15, "mean_absolute_difference_as_percent_of_the_mean_size": 4.6, "mean_absolute_difference_in_changes_between_members_as_percent_of_their_mean_size": 13.9}, "ωB97M-V against r²SCAN+rVV10": {"on_each_member's_sign": {"agree": 2, "disagree": 0}, "on_each_pair's_order": {"agree": 1, "disagree": 0}, "mean_difference": 0.285, "mean_absolute_difference_as_percent_of_the_mean_size": 8.6, "mean_absolute_difference_in_changes_between_members_as_percent_of_their_mean_size": 65.0}, "RPBE against r²SCAN+rVV10": {"on_each_member's_sign": {"agree": 4, "disagree": 0}, "on_each_pair's_order": {"agree": 6, "disagree": 0}, "mean_difference": -0.34, "mean_absolute_difference_as_percent_of_the_mean_size": 10.5, "mean_absolute_difference_in_changes_between_members_as_percent_of_their_mean_size": 31.0}}}, {"quantity": "the reaction energy, in eV", "methods_and_checks": [{"for": ["Br* + H* → HBr(g), at an atom of a step's edge and a top atom bonded to it (C–Br and Si–H)", "Cl* + H* → HCl(g), at an atom of a step's edge and a top atom bonded to it (C–Cl and Si–H)"], "about": "Plane-wave PAW DFT on slabs in the DFT code, with no zero-point terms. A learned potential proposed the structures, r²SCAN+rVV10 converged them, and any other method is a single point on those. This sort of step missed our check against measurements. Against 6 measured barriers to the desorption of H₂ from Si, Ge and diamond, and of HCl and HBr from Ge, with zero-point terms added and the lowest of our mechanisms for each, r²SCAN+rVV10 was off by 0.33 eV on average (15% of their mean size), and too high in 4. On the same structures the error was 0.34 eV (15%) in HSE06-D3(BJ), 0.43 eV (19%) in rev-vdW-DF2, 0.49 eV (21%) in RPBE. Of 8 differences over 0.3 eV between those cases, r²SCAN+rVV10 had the right sign in 8, and was off by 0.63 eV (39%) on average. Most of the references rest on desorption peaks with an assumed prefactor, and are uncertain by about 15%. The largest misses, on diamond, are each for one mechanism. RPBE has no dispersion term, so can put a state that dispersion binds, as it does a large adsorbed molecule, far too high. The methods' agreement is therefore also counted without it. A value “on a cluster” is a hybrid's on the slab, corrected to the named method on a cluster that is cut from it, and so isn't independent of that hybrid's."}, {"for": ["CH₃* + H* → CH₄(g), at an atom of a step's edge and a top atom bonded to it (C–CH₃ and Si–H)", "F* + H* → HF(g), at an atom of a step's edge and a top atom bonded to it (C–F and Si–H)", "H* + H* → H₂(g), at an atom of a step's edge and a top atom bonded to it (C–H and Si–H)"], "about": "Plane-wave PAW DFT on slabs in the DFT code, with no zero-point terms. A learned potential proposed the structures, r²SCAN+rVV10 converged them, and any other method is a single point on those. This sort of step missed our check against measurements. Against 6 measured barriers to the desorption of H₂ from Si, Ge and diamond, and of HCl and HBr from Ge, with zero-point terms added and the lowest of our mechanisms for each, r²SCAN+rVV10 was off by 0.33 eV on average (15% of their mean size), and too high in 4. On the same structures the error was 0.34 eV (15%) in HSE06-D3(BJ), 0.43 eV (19%) in rev-vdW-DF2, 0.49 eV (21%) in RPBE. Of 8 differences over 0.3 eV between those cases, r²SCAN+rVV10 had the right sign in 8, and was off by 0.63 eV (39%) on average. Most of the references rest on desorption peaks with an assumed prefactor, and are uncertain by about 15%. The largest misses, on diamond, are each for one mechanism. RPBE has no dispersion term, so can put a state that dispersion binds, as it does a large adsorbed molecule, far too high. The methods' agreement is therefore also counted without it."}], "members": [{"member": "Br* + H* → HBr(g), at an atom of a step's edge and a top atom bonded to it (C–Br and Si–H)", "note": "Its own record lists a doubt.", "r²SCAN+rVV10": 1.95, "HSE06-D3(BJ)": 2.09, "rev-vdW-DF2": 1.88, "RPBE": 1.22, "ωB97M-V on a cluster": 2.07}, {"member": "CH₃* + H* → CH₄(g), at an atom of a step's edge and a top atom bonded to it (C–CH₃ and Si–H)", "r²SCAN+rVV10": 1.8, "HSE06-D3(BJ)": 1.94, "rev-vdW-DF2": 1.74, "RPBE": 1.1, "ωB97M-V": 1.94}, {"member": "Cl* + H* → HCl(g), at an atom of a step's edge and a top atom bonded to it (C–Cl and Si–H)", "note": "Its own record lists a doubt.", "r²SCAN+rVV10": 1.83, "HSE06-D3(BJ)": 1.92, "rev-vdW-DF2": 1.78, "RPBE": 1.15, "ωB97M-V on a cluster": 1.92}, {"member": "F* + H* → HF(g), at an atom of a step's edge and a top atom bonded to it (C–F and Si–H)", "r²SCAN+rVV10": 1.44, "HSE06-D3(BJ)": 1.33, "rev-vdW-DF2": 1.37, "RPBE": 0.95, "ωB97M-V": 1.44}, {"member": "H* + H* → H₂(g), at an atom of a step's edge and a top atom bonded to it (C–H and Si–H)", "r²SCAN+rVV10": 3.03, "HSE06-D3(BJ)": 3.12, "rev-vdW-DF2": 2.84, "RPBE": 2.64, "ωB97M-V": 3.13}], "agreement": {"margin": 0.03, "all methods but RPBE and ωB97M-V on a cluster": {"on_each_member's_sign": {"agree": 5, "disagree": 0}, "on_each_pair's_order": {"agree": 9, "disagree": 0, "too_close_to_tell": 1}}, "all methods": {"on_each_member's_sign": {"agree": 5, "disagree": 0}, "on_each_pair's_order": {"agree": 9, "disagree": 0, "too_close_to_tell": 1}}, "HSE06-D3(BJ) against r²SCAN+rVV10": {"on_each_member's_sign": {"agree": 5, "disagree": 0}, "on_each_pair's_order": {"agree": 9, "disagree": 0, "too_close_to_tell": 1}, "mean_difference": 0.07, "mean_absolute_difference_as_percent_of_the_mean_size": 5.7, "mean_absolute_difference_in_changes_between_members_as_percent_of_their_mean_size": 16.5}, "rev-vdW-DF2 against r²SCAN+rVV10": {"on_each_member's_sign": {"agree": 5, "disagree": 0}, "on_each_pair's_order": {"agree": 9, "disagree": 0, "too_close_to_tell": 1}, "mean_difference": -0.088, "mean_absolute_difference_as_percent_of_the_mean_size": 4.4, "mean_absolute_difference_in_changes_between_members_as_percent_of_their_mean_size": 8.7}, "ωB97M-V against r²SCAN+rVV10": {"on_each_member's_sign": {"agree": 3, "disagree": 0}, "on_each_pair's_order": {"agree": 3, "disagree": 0}, "mean_difference": 0.08, "mean_absolute_difference_as_percent_of_the_mean_size": 3.8, "mean_absolute_difference_in_changes_between_members_as_percent_of_their_mean_size": 8.8}, "RPBE against r²SCAN+rVV10": {"on_each_member's_sign": {"agree": 5, "disagree": 0}, "on_each_pair's_order": {"agree": 9, "disagree": 0, "too_close_to_tell": 1}, "mean_difference": -0.598, "mean_absolute_difference_as_percent_of_the_mean_size": 29.8, "mean_absolute_difference_in_changes_between_members_as_percent_of_their_mean_size": 26.7}, "ωB97M-V on a cluster against r²SCAN+rVV10": {"on_each_member's_sign": {"agree": 2, "disagree": 0}, "on_each_pair's_order": {"agree": 1, "disagree": 0}, "mean_difference": 0.105, "mean_absolute_difference_as_percent_of_the_mean_size": 5.6, "mean_absolute_difference_in_changes_between_members_as_percent_of_their_mean_size": 25.0}}}]}